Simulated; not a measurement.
{"material": "amorphous SiO₂/largely crystalline HfO₂ with an oxide layer of 75% Li and 25% Eu", "family": "dipole layers between amorphous silica and largely crystalline hafnia", "design": {"dopant": "Li", "codopant": "Eu", "share": 25}, "added_cations_1e14_per_cm2": {"Eu": 1.81, "Li": 5.44}, "method": "Learned potentials made this structure. NEP89 quenched the two films, and PET-MAD relaxed them, and then, with every mass set to 25 u, melted the middle of the stack at 5000 K, held it at 3200 K for 4.5 ps, cooled it to 1400 K in 9 ps and then to 100 K, and relaxed it. r²SCAN in VASP at 420 eV (PAW, Γ point, dipole correction) then relaxed it for up to 12 steps, towards 0.12 eV/Å. Atoms tagged 0 stayed where the potentials put them, and those tagged 2 moved as one body. A threshold shift is the vacuum step of a blank, which is the same stack with a layer of HfO₂, less this stack's. The learned potential is poor for open 4f shells, so it melted Y in place of Eu, and only the DFT relaxation tells the two apart. There Eu is trivalent, with its 4f electrons held in the core, so their levels are left out of the gap. Our DFT code has no PAW file of Eu, Gd or Yb with 4f in the core, so VASP calculated these cells. The undoped ones are our DFT code's.", "check_against_measurements": "This method missed its check: for six elements, differences between mean shifts were 0.32 V off, where 0.25 was allowed and predicting no change gives 0.44. That supports a large change's direction, and not its size. The other quantities are unchecked. No measured shift was compared for Eu. No measured shift was compared for Li.", "limits": "There is no silicon channel, gate metal or fixed charge, and the layer was put at the interface by hand. The potentials have no explicit long-range electrostatics. PET-MAD's energies favour large dipoles more than r²SCAN's do, so it probably exaggerates differences between layers. The slab's free faces can set its gap. The melt's height is fixed by an assumed volume for each oxide, which the added thickness mostly repeats.", "note": "This is one small glass. Its step scatters from glass to glass by 0.6 to 1.2 V, depending on the layer, so only the mean of many is a prediction. A state's shares are of its weight inside VASP's PAW spheres, and another division would give other shares.", "zero_of_the_shifts": "The blank only adds HfO₂ to HfO₂, which should shift nothing, yet its vacuum step lies 0.26 ± 0.05 V from that of the stack with no layer, for an unknown cause. So the zero of these shifts is unsure by about that much, and those from the blank were mostly more negative than the measured ones.", "threshold_shift_of_all_cells_V": {"mean": -0.708, "standard_error": 0.075, "cells": 128, "mean_from_the_stack_with_no_layer": -0.443}, "r2SCAN": {"vacuum_step_hafnia_less_silica_eV": -0.322, "slab_gap_eV": 4.457, "highest_filled_state_shares": {"Si": 0.0, "O": 0.95, "Hf": 0.05, "Li": 0.0, "Eu": 0.0}, "lowest_empty_state_shares": {"Si": 0.09, "O": 0.32, "Hf": 0.49, "Li": 0.03, "Eu": 0.06}, "threshold_shift_V": -0.64, "largest_force_left_eV_per_angstrom": 0.074, "dopants": {"Eu": {"effective_coordination_number": 5.17, "oxygen_bond_angstrom": 2.259, "share_of_its_oxygens_on_Si": 0.58, "share_of_its_oxygens_on_Hf": 0.5}, "Li": {"effective_coordination_number": 2.92, "oxygen_bond_angstrom": 1.948, "share_of_its_oxygens_on_Si": 0.67, "share_of_its_oxygens_on_Hf": 0.58}}, "Si_O_Si_bridges": 41, "oxygens_on_one_Si": 14, "O_O_bonds": 0}, "structure_from_the_learned_potentials": {"cell_angstrom": [10.5, 10.5, 28.0], "elements": "Si O Si O O Si Si O Si O O O O Si O Si O O O O Si O Si O O Si Si Si O O O O Si O O Si O O O Si O O O Si O Si O O O O O O O Si Si O O O O O O O Si Si Si O Si O O Si O O Hf Hf Hf Hf Hf O O O Hf Hf O Hf Hf O O O O O O Hf O O O O O O Hf Hf O Hf O O O O O O Hf O O O Hf O Hf O Hf Hf O O O O O Hf O Hf O O O O O Hf Hf O Hf Hf O O O O O O O O Li O Li O O O O Li Li Eu O Li Li Eu", "tags": "11110010100100000000010111100001010100101010001010110011000111111111001122212222211122112112121211111212111212122212112122121212122112212111212211111111111111", "positions_angstrom": [[7.037, 4.737, 9.15], [4.31, 4.836, 12.718], [1.179, 1.806, 11.156], [10.22, 1.409, 11.773], [0.617, 8.298, 5.807], [5.634, 7.336, 8.487], [4.321, 3.442, 13.617], [6.863, 6.361, 8.937], [9.361, 0.065, 11.412], [8.092, 10.269, 7.883], [0.619, 5.64, 5.942], [4.945, 8.03, 9.779], [3.835, 1.949, 5.316], [0.667, 4.243, 6.773], [4.625, 6.351, 7.661], [8.202, 0.136, 6.289], [4.425, 3.103, 7.558], [7.179, 9.641, 5.477], [0.771, 4.534, 8.371], [8.822, 2.155, 8.517], [4.677, 1.736, 8.396], [5.72, 4.173, 9.817], [8.435, 2.931, 7.15], [2.334, 0.848, 11.871], [7.249, 0.836, 15.204], [6.67, 6.589, 15.166], [3.852, 1.13, 11.389], [1.352, 7.004, 6.403], [7.817, 1.752, 6.166], [5.42, 7.312, 5.315], [9.778, 3.491, 6.45], [10.381, 9.563, 10.47], [3.579, 0.453, 5.96], [10.236, 4.758, 14.828], [2.006, 3.444, 6.34], [3.848, 8.805, 10.708], [9.753, 10.49, 5.808], [1.272, 7.04, 8.036], [3.583, 7.934, 12.03], [5.799, 8.831, 5.881], [4.587, 10.209, 11.21], [2.869, 7.014, 5.854], [1.659, 3.31, 11.312], [7.788, 0.97, 8.932], [6.238, 1.427, 8.72], [0.658, 9.84, 6.304], [8.352, 4.659, 10.092], [2.009, 0.063, 5.75], [0.076, 6.058, 10.384], [0.725, 9.852, 7.914], [8.093, 0.417, 10.412], [7.652, 5.62, 14.289], [3.978, 0.544, 7.538], [3.627, 3.347, 6.162], [8.858, 4.544, 14.043], [1.204, 1.154, 9.643], [5.976, 8.555, 7.474], [4.214, 4.76, 5.563], [7.401, 4.099, 7.673], [10.094, 7.869, 14.035], [8.867, 9.69, 12.61], [3.947, 1.886, 9.886], [9.167, 5.605, 11.127], [1.207, 5.872, 9.214], [6.944, 2.436, 15.179], [6.722, 6.29, 16.801], [1.121, 10.037, 9.46], [8.53, 7.008, 11.547], [4.566, 9.791, 5.399], [4.319, 6.324, 6.059], [9.367, 4.654, 12.467], [2.641, 5.787, 9.884], [6.911, 4.364, 21.153], [9.498, 2.611, 22.252], [4.248, 9.613, 22.244], [3.476, 6.676, 13.54], [9.5, 9.61, 22.249], [8.351, 0.864, 22.677], [5.502, 6.112, 20.668], [2.78, 6.113, 20.864], [1.664, 4.364, 21.156], [5.606, 5.987, 18.557], [1.637, 6.113, 16.958], [0.11, 2.821, 18.593], [9.497, 6.109, 22.251], [5.542, 4.366, 22.628], [6.614, 9.555, 17.154], [1.475, 4.364, 19.026], [0.292, 7.866, 22.618], [9.425, 1.104, 18.42], [6.851, 2.607, 16.844], [1.664, 7.864, 21.148], [1.381, 9.694, 17.017], [8.35, 4.364, 22.68], [3.069, 3.57, 14.579], [0.291, 4.359, 22.625], [4.021, 2.286, 16.961], [1.409, 0.789, 19.086], [2.624, 8.047, 17.159], [2.721, 0.836, 17.526], [3.89, 9.709, 16.964], [6.913, 7.858, 21.149], [9.54, 4.413, 18.248], [2.777, 2.616, 20.868], [6.668, 0.922, 18.944], [6.616, 4.303, 19.083], [9.132, 9.644, 16.878], [0.253, 2.606, 20.67], [5.365, 2.672, 18.46], [8.032, 6.11, 20.858], [6.721, 7.819, 19.007], [5.499, 2.622, 20.668], [6.915, 0.864, 21.15], [2.777, 9.614, 20.856], [0.028, 9.667, 18.521], [5.54, 0.865, 22.616], [7.808, 0.714, 17.284], [5.204, 9.518, 18.57], [8.351, 7.856, 22.677], [9.415, 7.915, 18.864], [8.027, 2.615, 20.863], [3.101, 7.867, 22.675], [9.668, 6.784, 16.663], [4.248, 2.615, 22.254], [1.459, 7.935, 18.919], [1.662, 0.863, 21.15], [4.241, 7.608, 18.326], [3.101, 0.862, 22.675], [2.486, 9.23, 9.883], [0.25, 9.615, 20.664], [5.542, 7.864, 22.621], [8.099, 7.921, 17.317], [0.578, 6.602, 15.025], [3.1, 4.367, 22.685], [4.25, 6.114, 22.254], [0.122, 6.098, 18.443], [5.5, 9.609, 20.661], [4.324, 4.557, 18.054], [1.69, 5.918, 13.404], [8.246, 3.113, 14.484], [0.257, 6.109, 20.671], [1.318, 2.382, 17.033], [0.291, 0.858, 22.624], [8.024, 9.611, 20.867], [9.233, 9.471, 14.545], [2.559, 7.615, 15.144], [8.3, 7.752, 13.295], [7.376, 8.055, 15.087], [5.663, 3.075, 14.45], [4.168, 0.813, 18.953], [5.153, 6.573, 14.687], [10.223, 8.12, 12.172], [6.332, 9.644, 15.244], [2.672, 4.042, 16.691], [4.399, 2.308, 12.365], [0.966, 4.301, 12.884], [8.157, 8.166, 10.226], [3.744, 4.199, 10.642]]}, "structure_after_r2SCAN": {"cell_angstrom": [10.5, 10.5, 28.0], "elements": "Si O Si O O Si Si O Si O O O O Si O Si O O O O Si O Si O O Si Si Si O O O O Si O O Si O O O Si O O O Si O Si O O O O O O O Si Si O O O O O O O Si Si Si O Si O O Si O O Hf Hf Hf Hf Hf O O O Hf Hf O Hf Hf O O O O O O Hf O O O O O O Hf Hf O Hf O O O O O O Hf O O O Hf O Hf O Hf Hf O O O O O Hf O Hf O O O O O Hf Hf O Hf Hf O O O O O O O O Li O Li O O O O Li Li Eu O Li Li Eu", "tags": "11110010100100000000010111100001010100101010001010110011000111111111001122212222211122112112121211111212111212122212112122121212122112212111212211111111111111", "positions_angstrom": [[7.108, 4.749, 9.15], [4.565, 4.828, 12.678], [1.234, 1.823, 11.126], [10.266, 1.43, 11.72], [0.617, 8.298, 5.807], [5.634, 7.336, 8.487], [4.57, 3.407, 13.53], [6.863, 6.361, 8.937], [9.41, 0.077, 11.394], [8.092, 10.269, 7.883], [0.619, 5.64, 5.942], [4.987, 8.043, 9.778], [3.835, 1.949, 5.316], [0.667, 4.243, 6.773], [4.625, 6.351, 7.661], [8.202, 0.136, 6.289], [4.425, 3.103, 7.558], [7.179, 9.641, 5.477], [0.771, 4.534, 8.371], [8.822, 2.155, 8.517], [4.677, 1.736, 8.396], [5.847, 4.11, 9.844], [8.435, 2.931, 7.15], [2.39, 0.879, 11.863], [7.522, 0.809, 15.055], [6.917, 6.577, 15.055], [3.91, 1.129, 11.37], [1.352, 7.004, 6.403], [7.817, 1.752, 6.166], [5.42, 7.312, 5.315], [9.778, 3.491, 6.45], [10.442, 9.586, 10.46], [3.579, 0.453, 5.96], [10.468, 4.767, 14.685], [2.006, 3.444, 6.34], [3.876, 8.813, 10.685], [9.753, 10.49, 5.808], [1.272, 7.04, 8.036], [3.624, 7.919, 11.981], [5.799, 8.831, 5.881], [4.629, 10.202, 11.185], [2.869, 7.014, 5.854], [1.714, 3.325, 11.282], [7.788, 0.97, 8.932], [6.238, 1.427, 8.72], [0.658, 9.84, 6.304], [8.477, 4.719, 10.002], [2.009, 0.063, 5.75], [0.184, 6.127, 10.382], [0.725, 9.852, 7.914], [8.121, 0.394, 10.4], [7.842, 5.561, 14.191], [3.978, 0.544, 7.538], [3.627, 3.347, 6.162], [9.074, 4.534, 13.937], [1.271, 1.166, 9.614], [5.976, 8.555, 7.474], [4.214, 4.76, 5.563], [7.401, 4.099, 7.673], [10.386, 7.849, 13.835], [8.956, 9.696, 12.602], [3.951, 1.874, 9.867], [9.269, 5.641, 11.071], [1.261, 5.872, 9.192], [7.221, 2.404, 15.039], [7.024, 6.287, 16.674], [1.165, 10.052, 9.441], [8.596, 7.028, 11.49], [4.566, 9.791, 5.399], [4.319, 6.324, 6.059], [9.517, 4.656, 12.357], [2.723, 5.801, 9.792], [7.249, 4.356, 20.959], [9.836, 2.603, 22.058], [4.586, 9.606, 22.051], [3.709, 6.675, 13.485], [9.838, 9.603, 22.055], [8.689, 0.857, 22.483], [5.84, 6.104, 20.475], [3.118, 6.105, 20.67], [2.002, 4.356, 20.962], [5.917, 5.977, 18.406], [1.904, 6.161, 16.808], [0.425, 2.795, 18.423], [9.835, 6.102, 22.057], [5.88, 4.359, 22.434], [6.925, 9.546, 16.993], [1.793, 4.352, 18.837], [0.63, 7.858, 22.424], [9.747, 1.091, 18.223], [7.15, 2.582, 16.696], [2.002, 7.857, 20.954], [1.686, 9.694, 16.857], [8.688, 4.356, 22.486], [3.292, 3.451, 14.453], [0.629, 4.352, 22.432], [4.352, 2.28, 16.827], [1.73, 0.781, 18.91], [2.923, 8.058, 17.012], [3.058, 0.829, 17.364], [4.198, 9.697, 16.804], [7.251, 7.851, 20.956], [9.875, 4.402, 18.075], [3.115, 2.608, 20.674], [7.0, 0.914, 18.774], [6.947, 4.302, 18.904], [9.432, 9.625, 16.702], [0.591, 2.598, 20.476], [5.7, 2.674, 18.304], [8.37, 6.102, 20.664], [7.042, 7.812, 18.836], [5.837, 2.614, 20.474], [7.253, 0.856, 20.956], [3.115, 9.607, 20.662], [0.345, 9.673, 18.348], [5.878, 0.858, 22.423], [8.112, 0.692, 17.12], [5.517, 9.501, 18.396], [8.689, 7.849, 22.483], [9.734, 7.918, 18.687], [8.365, 2.608, 20.669], [3.439, 7.86, 22.481], [9.941, 6.764, 16.503], [4.586, 2.608, 22.06], [1.782, 7.943, 18.755], [2.0, 0.856, 20.956], [4.564, 7.591, 18.129], [3.439, 0.854, 22.482], [2.53, 9.237, 9.844], [0.588, 9.607, 20.47], [5.88, 7.856, 22.427], [8.402, 7.918, 17.166], [0.824, 6.609, 14.901], [3.438, 4.359, 22.491], [4.588, 6.107, 22.06], [0.419, 6.088, 18.287], [5.838, 9.602, 20.467], [4.661, 4.543, 17.922], [2.001, 5.802, 13.401], [8.525, 3.073, 14.352], [0.595, 6.101, 20.477], [1.626, 2.344, 16.88], [0.629, 0.851, 22.43], [8.362, 9.603, 20.674], [9.581, 9.473, 14.471], [2.789, 7.661, 14.998], [8.525, 7.843, 13.205], [7.638, 8.029, 14.941], [5.936, 3.04, 14.316], [4.49, 0.782, 18.788], [5.38, 6.577, 14.62], [10.393, 8.11, 11.968], [6.633, 9.635, 15.087], [2.954, 4.067, 16.568], [4.565, 2.27, 12.299], [1.161, 4.225, 12.949], [8.015, 8.214, 10.265], [3.828, 4.21, 10.628]]}, "run_times": ["melt and quench of 2 cells with the learned potential PET-MAD, 64 runs (158 atoms): 2,385 to 8,023 s each on 4 vCPUs (AMD EPYC, Intel Xeon).", "r²SCAN relaxation in VASP, 128 runs (158 atoms): 841 to 3,343 s each on 16 vCPUs (AMD EPYC, Intel Xeon).", "HSE06 single point in VASP, 4 runs (158 atoms): 1,158 to 1,667 s each on 16 vCPUs (AMD EPYC, Intel Xeon)."]}